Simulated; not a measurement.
{"step": "Cu(acac)2* → Cu(acac)* + acac*", "covered_by": "C2H5*, 10 in the cell, or 5.5 a nm²", "abbreviations": {"acac": "acetylacetonate, C5H7O2"}, "face": "θ-CuAl₂(001)", "about": "Part of a network of reactions for the thermal atomic layer deposition of CuAl2 on itself. The slab was cut from the crystal at rev-vdW-DF2's lattice (a = 6.044, c = 4.870 Å), and is 7.1 Å thick, with its lowest 55% of atoms held and Al outermost. In rev-vdW-DF2 it had the lowest surface energy of 29 endings of 9 low-index faces that aren't polar, each in its smallest cell, at chemical potentials midway between those of the film's equilibria with its two neighbouring solids. In rev-vdW-DF2's tests of this slab with Cl, CO and an adatom, a finer k-mesh than the energies' moved an energy of adsorption by up to 0.07 eV (5.8%), a wider cell (where the site was the same) by 0.02 eV (1.8%), and more held layers by 0.10 eV (8.0%), where the percentages are of those energies' mean size. The film is taken to be this form of the crystal, though it may grow in another, or be amorphous.", "method": "Plane-wave PAW DFT in our DFT code. rev-vdW-DF2 made the structures and vibrations, from starts that learned potentials proposed, and r²SCAN+rVV10, optB88-vdW and RPBE are single points on those structures. optB88-vdW is close kin to rev-vdW-DF2, so their agreement shows little. RPBE has no dispersion, so it binds large fragments too weakly, to the slab and to each other. A star marks what is adsorbed. Energies are electronic, with no zero-point energy unless they say so. PET-MAD ran with D3 dispersion. The slab is Al80Cu30, with its lowest 60 atoms held, in a cell of 1.83 nm² by 27.5 Å, with a dipole correction. Its k-mesh is 2×2 shifted for structures and 3×3 for energies, which are extrapolated from a Gaussian smearing of 0.2 eV. Each energy had a search for lower electronic states. rev-vdW-DF2's also tested for a magnet, and the other methods have spin only where it found one. In a bond or a structure the slab's atoms are marked (s) and the layer's (l), and z is from the slab's highest atom under the layer alone. Atoms count as bonded within 1.22 times the sum of their covalent radii plus 0.1 Å, and hollows of different stacking aren't told apart. Wavenumbers are with the slab held still, so by the reduced mass the stretch of a bond to one of its atoms is too low, by up to about half where that atom is much the lighter. The layer is held still too, so the stretch of a heavy atom's bond to one of its light atoms can be several times too low. The layer's copies are spectators, and whatever the equation names is added to them. Every structure has that same count, which stay whole on the slab but are arranged anew, and its energy is taken against the layer alone, as its own search arranged it, which needn't be the lowest way. What is added can squeeze the spectators into the rest of a small cell, which can cost more than on a wide face at this coverage. Only a metal atom that is added, bare or in a complex, may bond to spectators, and not if one of its ligands is their like. Any other bond to one counts as another species, and so as another step. Whether such a layer would form, or last at a process's temperature, isn't tested here. Each reactant and product is at its lowest found, in a cell of its own with the whole layer. But Cu(acac)2* was sought by landing the free molecule, so a lower form may lie behind a barrier. A path may pass through such a form, and the values still count from the given one.", "the_layer_alone_in_rev-vdW-DF2": {"copies_by_their_bonds": {"C to 1 Al": 10}, "it_rebuilds_the_face": "It moves atoms of the slab by up to about 1.0 Å."}, "search": "The learned potential PET-MAD began 32 scans, tried tops in 96 further arrangements of the spectators, and refined the lowest. DFT tried 1 of its lowest paths, and a lower one may exist. Moves between sites, of the spectators too, are taken to be faster than the step.", "known_errors": ["Against 15 barriers of small molecules on Ru, Rh, Ir and NiAl, derived from measurements (three are those of functionals that match molecular beams, one of them RPBE), the mean absolute error was 0.41 eV (46% of the mean size) in rev-vdW-DF2, 0.50 (55%) in r²SCAN+rVV10, 0.35 (39%) in optB88-vdW and 0.16 (18%) in RPBE. On average rev-vdW-DF2 put the 7 from the gas 0.56 eV (77%) too low, the 5 splittings on the surface 0.29 eV (31%) too low and the 3 recombinations 0.28 eV (22%) too high. In rev-vdW-DF2, 29 differences between them of over 0.2 eV (0.87 on average) were 58% off, and 86% had the right sign. So rev-vdW-DF2 missed our pass mark (0.2 eV and 25%, with differences under 50% off and 85% right in sign). RPBE met it. Trends between faces are barely tested. No measured case had a halogen, a precursor or a large ligand, or was on Mo or a silicide.", "In all 26 whole reactions that were checked against tabulated enthalpies (of metal halides, carbonyls and RuO₄), all four methods put the way from the gaseous precursor to the film too far uphill, by a mean 1.6 to 1.9 eV a molecule (47% to 57% of the mean size). Their spread doesn't show this error, and how it's shared among the steps is unknown.", "That check is of clean faces. Among spectators only two values were checked, water's binding among O on Ru and CO's barrier to burning among O on Rh (with 0.44 of a layer, against the measured 0.5), and the mean absolute error was 0.18 eV (20% of the mean size) in rev-vdW-DF2, 0.33 (37%) in r²SCAN+rVV10, 0.18 (21%) in optB88-vdW and 0.27 (30%) in RPBE. These are too few for a pass.", "A lower arrangement may exist. A fragment that is no step's reactant has seldom had such a start.", "Of 161 random states and tops on covered faces, a search twice as long from another seed found one lower by over 0.1 eV for 29 (18%), by 1.12 eV at most, and only a higher one for 25. It found one for 1 of the 2 that had none.", "In 14 random cases with no spin in the narrower cells, VASP's r²SCAN+rVV10 gave the saddles' heights over their two ends within 0.008 eV of this program's on average (1.0% of their mean size), and 0.04 eV at worst."], "outcome": "The top is a saddle that was converged on DFT's forces, with a negative curvature along its mode. DFT relaxations from its two sides gave the structures before and after it. Those could stop at 0.05 eV/Å, so either may be a shelf and no true minimum.", "top_above_the_reactants_eV": {"covered": {"rev-vdW-DF2": 0.07, "r²SCAN+rVV10": 0.51, "optB88-vdW": 0.0, "RPBE": -0.53, "range": "1.04 eV, 375% of their mean size (0.51 eV without RPBE)"}, "clean": {"rev-vdW-DF2": 0.43, "r²SCAN+rVV10": 0.55, "optB88-vdW": 0.45, "RPBE": 0.27}}, "top_above_the_free_molecule_eV": {"covered": {"rev-vdW-DF2": -0.79, "r²SCAN+rVV10": -0.7, "optB88-vdW": -1.18, "RPBE": 3.32, "range": "4.50 eV, 301% of their mean size (0.48 eV without RPBE)", "signs": "differ, but only by RPBE's"}, "clean": {"rev-vdW-DF2": -4.19, "r²SCAN+rVV10": -4.18, "optB88-vdW": -4.51, "RPBE": -1.93}}, "rise_of_the_top_from_the_clean_face_eV": {"rev-vdW-DF2": 3.4, "r²SCAN+rVV10": 3.48, "optB88-vdW": 3.33, "RPBE": 5.26, "range": "1.93 eV, 50% of their mean size (0.15 eV without RPBE)", "signs": "agree"}, "rates": {"about": "By transition-state theory, at kT/h over the highest in free energy of the top and the two sides, with no tunnelling, diffusion or count of equivalent paths. Where two fragments meet, a constant is per site, and is to be multiplied by both coverages. The adsorbate's atoms vibrate harmonically on a rigid slab, with imaginary modes and those under 50 cm⁻¹ raised to that, which understates the entropy of what is loosely bound. They leave out the layer's own vibrations and the entropy of its arrangements. The products apart have no energy here, so no rise to them is counted.", "°C": [200, 300, 400], "forward": {"rev-vdW-DF2_zero_point_change_to_the_top_eV": -0.02, "rev-vdW-DF2_prefactor_over_the_top_at_300_°C_per_s": "2.4e+13", "log10_rate_constant_per_s": {"rev-vdW-DF2": [12.8, 13.0, 13.1], "r²SCAN+rVV10": [8.1, 9.0, 9.7], "optB88-vdW": [13.0, 13.1, 13.1], "RPBE": [13.0, 13.1, 13.1], "range": [4.9, 4.1, 3.4], "range_without_RPBE": [4.9, 4.1, 3.4]}}, "from_the_gas": {"about": "Of an ideal gas that is trapped at every collision, and then either leaves or takes this step, on 15 sites a nm². It assumes a free way to where the path begins, which may be a ready hole in the layer, so the real chance may be orders of magnitude lower.", "collisions_per_site_and_s_at_10_Pa": [5000.0, 4500.0, 4200.0], "log10_chance_per_collision_if_the_way_in_is_free": {"rev-vdW-DF2": [-1.4, -2.7, -3.6], "r²SCAN+rVV10": [-2.3, -3.5, -4.3], "optB88-vdW": [0.0, -0.2, -1.1], "RPBE": [-51.4, -44.1, -38.9], "range": [51.4, 43.9, 37.8], "range_without_RPBE": [2.3, 3.3, 3.2]}}}, "in_rev-vdW-DF2": {"apart": {"Cu(acac)2*": "Cu to 4 Al and 1 Cu; C to 2 Al; O to 2 Al; C to 1 Al; O to 1 Al (×2)"}, "along_the_path": {"before": {"eV_against_the_top_on_the_structures_mesh": -0.02, "parting_Cu1–O15_Å": 2.23, "bonded": "Cu to 4 Al and 1 Cu; C to 2 Al; O to 2 Al; C to 1 Al; O to 1 Al"}, "top": {"eV_against_the_top_on_the_structures_mesh": 0.0, "parting_Cu1–O15_Å": 2.67, "bonded": "Cu to 4 Al and 1 Cu; C to 2 Al; O to 2 Al; C to 1 Al; O to 1 Al"}, "after": {"eV_against_the_top_on_the_structures_mesh": -0.05, "parting_Cu1–O15_Å": 3.5, "bonded": "Cu to 4 Al and 1 Cu; C to 2 Al; O to 2 Al; C to 1 Al; O to 1 Al"}}, "at_the_top": {"bonds_to_the_slab_Å": {"Cu1–Cu(s)": [2.37], "Cu1–Al(s)": [2.51, 2.57, 2.67, 2.78], "C6–Al(s)": [2.08, 2.4], "O7–Al(s)": [1.82, 1.9], "C8–Al(s)": [2.05], "O21–Al(s)": [1.86]}, "own_bonds_Å": {"C2–C6": 1.51, "C6–O7": 1.52, "C6–C8": 1.54, "C8–C10": 1.48, "C10–C11": 1.51, "C10–O15": 1.24, "C16–C20": 1.51, "C20–O21": 1.31, "C20–C22": 1.39, "C22–C24": 1.42, "C24–C25": 1.51, "Cu1–O29": 1.91, "C24–O29": 1.26}, "bader_charge_e": -3.27, "bader_charges_e": {"Cu1": -0.15, "C2": 0.01, "C6": -0.2, "O7": -1.42, "C8": -0.53, "C10": 0.89, "C11": -0.01, "O15": -1.14, "C16": 0.01, "C20": 0.68, "O21": -1.35, "C22": -0.02, "C24": 0.84, "C25": 0.0, "O29": -1.14}, "work_function_eV": {"the_layer_alone": 4.19, "with_it": 3.79}, "wavenumbers_cm-1": "11i 77 83 87 93 108 115 122 130 137 157 169 178 183 190 203 204 228 242 252 259 271 291 303 327 392 395 445 482 515 519 523 569 611 620 645 669 748 787 838 887 914 915 930 972 990 995 1007 1009 1015 1016 1078 1122 1152 1200 1232 1269 1323 1334 1349 1352 1371 1403 1411 1414 1419 1424 1428 1441 1449 1516 1572 1591 2934 2942 2948 2967 3002 3003 3010 3013 3027 3048 3049 3050 3092 3105", "to_the_nearest_spectators_Å": ["H9–H(l) 1.96", "H3–H(l) 1.97", "H17–H(l) 2.03"], "structure_Å": "Cu1 0.00 0.00 0.81; C2 -3.91 -3.16 2.30; H3 -3.91 -4.12 2.84; H4 -4.92 -3.02 1.89; H5 -3.70 -2.35 3.01; C6 -2.89 -3.24 1.18; O7 -2.94 -1.98 0.33; C8 -1.42 -3.24 1.62; H9 -1.02 -4.25 1.76; C10 -1.21 -2.37 2.80; C11 -0.82 -3.00 4.12; H12 -1.60 -3.72 4.42; H13 -0.70 -2.23 4.89; H14 0.11 -3.58 4.02; O15 -1.42 -1.15 2.75; C16 2.87 -2.17 4.09; H17 3.91 -2.12 3.73; H18 2.55 -3.22 4.01; H19 2.86 -1.89 5.14; C20 1.98 -1.26 3.29; O21 1.86 -1.45 1.99; C22 1.32 -0.29 4.03; H23 1.51 -0.32 5.10; C24 0.41 0.72 3.62; C25 -0.25 1.55 4.70; H26 -0.35 2.59 4.37; H27 0.29 1.50 5.65; H28 -1.27 1.15 4.85; O29 0.11 1.01 2.43; Cu(s) 0.00 -0.56 -1.50; Al(s) -1.69 1.11 -0.68; Al(s) 1.70 1.25 -0.66; Al(s) -1.15 -2.32 -0.19; Al(s) 1.94 -1.72 0.15; Al(s) -3.44 -4.50 -0.38; Al(s) -4.42 -0.93 0.22; H(l) -0.27 -5.53 3.03; H(l) -4.03 -6.05 3.23; H(l) 4.89 -2.14 1.96"}}, "notes": ["On the clean face, the Cu–O distance is already 2.24 Å in the minimum before the saddle, which is past what counts as a bond. ", "Where a top lies below the reactants or the products, the barrier is only the rise to the higher of those.", "In RPBE the reactant lies above the free molecule at this structure, so barriers and rates from that state mean little there."], "doubts": ["The barrier to getting through the layer from the gas has no estimate here, and may be what limits this step.", "Some of these results are doubtful; see the notes after them."], "notes_on_the_results": {"doubts": ["Cu(acac)2*, with the layer, moves an atom of the slab by about 0.89 Å, so it doesn't simply lie on the face as that was cut.", "In rev-vdW-DF2 1 of 7 starts of Cu(acac)2* didn't stay as they were. The lowest of those became Cu(acac)* + acac*, 0.45 eV above the given state, which may be short-lived.", "On PET-MAD 17 of 56 starts of Cu(acac)2* broke up, so it may split where it reaches the slab, as most of those starts put it in a ready hole in the layer. Its state is only the lowest that stayed whole.", "Cu(acac)2* on the clean face moves an atom of the slab by 0.89 Å, so it doesn't simply lie on the face as that was cut.", "On PET-MAD 29 of 64 starts of Cu(acac)2* on the clean face broke up, so it may split as it lands. Its state is only the lowest that stayed whole.", "The top, with the layer, moves an atom of the slab by about 1.13 Å, so it doesn't simply lie on the face as that was cut.", "The clean face's top moves an atom of the slab by 0.88 Å, so it doesn't simply lie on the face as that was cut."]}, "run_times": ["a search for a fragment's layers with the learned potential PET-MAD (250 atoms): 13,438 s on 16 vCPUs (AMD EPYC).", "anneals by molecular dynamics, and relaxations with a learned potential, and not DFT (180 atoms): 145 s on one shared H100.", "relaxations with a learned potential, and not DFT (180 atoms): 3 s on one shared H100.", "rev-vdW-DF2 relaxation of a slab in our DFT code, 5 runs (180 atoms): 148 to 1,566 s each on 16 vCPUs (AMD EPYC, Intel Xeon).", "rev-vdW-DF2 single point on a slab in our DFT code, with a search for lower electronic states, 3 runs (180 atoms): 61 to 376 s each on 16 vCPUs (AMD EPYC).", "a search for a fragment's poses with the learned potential PET-MAD (139 atoms): 1,261 s on 16 vCPUs (AMD EPYC).", "a search for a step's saddles with the learned potential PET-MAD, 2 runs (139 to 209 atoms): 2,091 to 4,308 s each on 16 vCPUs (AMD EPYC).", "a search for a fragment's poses among spectators with the learned potential PET-MAD (209 atoms): 3,481 s on 16 vCPUs (AMD EPYC).", "rev-vdW-DF2 search for a saddle and its ends in our DFT code, with the learned potential PET-MAD choosing the steps (209 atoms): 693 s on 16 vCPUs (AMD EPYC).", "r²SCAN+rVV10 single point on a slab in our DFT code, with a search for lower electronic states (180 atoms): 336 s on 16 vCPUs (AMD EPYC).", "optB88-vdW single point on a slab in our DFT code, with a search for lower electronic states (180 atoms): 128 s on 16 vCPUs (Intel Xeon).", "RPBE single point on a slab in our DFT code, with a search for lower electronic states (180 atoms): 129 s on 16 vCPUs (AMD EPYC).", "rev-vdW-DF2 single point on a slab in our DFT code, with a search for lower electronic states (209 atoms): 312 s on 32 vCPUs (AMD EPYC).", "r²SCAN+rVV10 single point on a slab in our DFT code, with a search for lower electronic states (209 atoms): 277 s on 32 vCPUs (AMD EPYC).", "optB88-vdW single point on a slab in our DFT code, with a search for lower electronic states (209 atoms): 48 s on 32 vCPUs (AMD EPYC).", "RPBE single point on a slab in our DFT code, with a search for lower electronic states (209 atoms): 43 s on 32 vCPUs (AMD EPYC).", "rev-vdW-DF2 force constants of an adsorbate by finite differences in our DFT code, 5 runs (209 atoms): 1,080 to 2,974 s each on 16 vCPUs (AMD EPYC, Intel Xeon)."]}